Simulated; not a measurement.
{"material": "amorphous Hf₀.₇Pr₀.₃O₁.₃₅N₀.₃₄ on GaN", "family": "amorphous insulators on GaN and silicon carbide", "design": {"channel": "GaN", "host": "Hf", "guest": "Pr", "share": 0.3, "nitrogen": 0.2}, "what": "one periodic stack of amorphous Hf₀.₇Pr₀.₃O₁.₃₅N₀.₃₄ and GaN(0001), with two interfaces", "formula": "Ga120Hf28Pr12H18N136O59", "method": "Quenched from the melt with the learned potential PET-MAD, and partly relaxed in r²SCAN (our DFT code) with the channel's inner planes held. The barriers use this stack's line-up, HSE06 edges for the channel, and dielectric-dependent PBE0 edges for the vibrating glass. The channel is two mirrored halves, whose backs are capped with hydrogen and face each other across a gap.", "check_against_measurements": {"summary": "Barriers for holes were compared with 18 photoemission values from three groups, mostly of simple oxides on GaN. A change of insulator within one group's values was 0.63 eV off, against 1.03 eV for predicting no change, but among the metal oxides alone it was hardly better than predicting no change. Barriers for electrons failed the same check (1.6 eV off, no better than no change), and oxynitrides, the interface's own dipole and the other properties are unchecked.", "properties": {"barrier for holes": {"bar": "missed, with an error in a change of 0.63 eV, where 0.5 was allowed and predicting no change gives 1.03", "least_change_taken_as_resolved": "0.65 eV"}}, "failed": {"barrier for electrons": "an error in a change of 1.63 eV, against a bar of 0.50 and 1.60 for predicting no change"}}, "known_limit": "Against 12 measured cases on GaN and SiC, ten of this method's conduction edges were within about 0.8 eV, as often high as low. MgO's was about 3 eV too low, and that of an oxide of Al and Ti 1.5 eV too high. So a change in the barrier for electrons between insulators was no better than predicting none. Where our DFT code holds a lanthanide's 4f shell in the core, it uses pslibrary's PAW files with an added f projector. That projector was set by agreement with VASP, so a repeat in VASP isn't wholly independent.", "caveats": ["The learned potential treated Pr as La. DFT has Pr with its 4f shell in the core, so the edges leave out any 4f levels.", "By our own rule, a cell is partly crystallised if its cations' strongest Bragg peak is over half a perfect crystal's. Glassy ones have 0.15 to 0.4 of it, and some lie between.", "The hybrid's gaps of these glasses can miss those of real films by about 2 eV either way. Silica's is 9.9 eV against a measured 8.9 (Afanas'ev and Stesmans, 2000), and MgO's barriers on GaN are 2.3 eV for holes and 0.1 for electrons, against a measured 1.2 and 2.8 (Supardan and colleagues, 2019)."], "against_photoemission": "This very pair wasn't compared. In the check's HfO₂ on GaN, the barrier for holes is 0.31 eV above the median of 2 series of measurements (whose values span 1.3 eV). Nitrogen moves the valence edge, and this design may miss by another amount.", "quench_ps": 13.8, "partly_crystallised": false, "strongest_bragg_peak_of_the_cations": 0.182, "barriers_ev": {"electrons": 1.637, "holes": -0.414}, "r2scan_gap_at_one_k_point_ev": 1.666, "largest_force_left_ev_angstrom": 0.045, "structure_from_learned_potential": {"lattice_angstrom": [[9.567, 5.524, 0.0], [-9.567, 5.524, 0.0], [0.0, 0.0, 45.848]], "sites_fractional": [["Ga", 0.0009, 0.5048, 0.6029], ["Ga", 0.164, 0.8393, 0.6134], ["Ga", 0.0017, 0.0018, 0.6128], ["Ga", 0.1736, 0.3374, 0.6129], ["Ga", 0.3357, 0.6685, 0.6125], ["Ga", 0.3349, 0.1681, 0.6113], ["Ga", 0.5041, 0.5038, 0.6109], ["Ga", 0.6716, 0.8428, 0.6128], ["Ga", 0.4987, 0.0027, 0.6145], ["Ga", 0.6622, 0.3324, 0.6087], ["Ga", 0.8346, 0.6713, 0.6088], ["Ga", 0.8328, 0.1711, 0.6114], ["N", 0.1691, 0.6725, 0.5986], ["N", 0.3333, 0.0005, 0.5985], ["N", 0.1676, 0.1697, 0.5983], ["N", 0.3359, 0.5032, 0.598], ["N", 0.5011, 0.8373, 0.5988], ["N", 0.4985, 0.3351, 0.5963], ["N", 0.6677, 0.6739, 0.598], ["N", 0.8363, 0.0073, 0.5978], ["N", 0.666, 0.1667, 0.5975], ["N", 0.8319, 0.5006, 0.5963], ["N", 0.0006, 0.8362, 0.5966], ["N", 0.0043, 0.3373, 0.599], ["Ga", 0.17, 0.6706, 0.5546], ["Ga", 0.3339, 0.0002, 0.5558], ["Ga", 0.1666, 0.1665, 0.5556], ["Ga", 0.3337, 0.5004, 0.5554], ["Ga", 0.5009, 0.8346, 0.556], ["Ga", 0.4987, 0.3331, 0.5544], ["Ga", 0.666, 0.6681, 0.5551], ["Ga", 0.8337, 0.0001, 0.5554], ["Ga", 0.6658, 0.1652, 0.5551], ["Ga", 0.8313, 0.5, 0.5534], ["Ga", 0.001, 0.8347, 0.5548], ["Ga", 0.0007, 0.3312, 0.5545], ["N", 0.0, 0.5, 0.5414], ["N", 0.1667, 0.8333, 0.5414], ["N", 0.0, 0.0, 0.5414], ["N", 0.1667, 0.3333, 0.5414], ["N", 0.3333, 0.6667, 0.5414], ["N", 0.3333, 0.1667, 0.5414], ["N", 0.5, 0.5, 0.5414], ["N", 0.6667, 0.8333, 0.5414], ["N", 0.5, 0.0, 0.5414], ["N", 0.6667, 0.3333, 0.5414], ["N", 0.8333, 0.6667, 0.5414], ["N", 0.8333, 0.1667, 0.5414], ["Ga", 0.0, 0.5, 0.4987], ["Ga", 0.1667, 0.8333, 0.4987], ["Ga", 0.0, 0.0, 0.4987], ["Ga", 0.1667, 0.3333, 0.4987], ["Ga", 0.3333, 0.6667, 0.4987], ["Ga", 0.3333, 0.1667, 0.4987], ["Ga", 0.5, 0.5, 0.4987], ["Ga", 0.6667, 0.8333, 0.4987], ["Ga", 0.5, 0.0, 0.4987], ["Ga", 0.6667, 0.3333, 0.4987], ["Ga", 0.8333, 0.6667, 0.4987], ["Ga", 0.8333, 0.1667, 0.4987], ["N", 0.1667, 0.6667, 0.4847], ["N", 0.3333, 1.0, 0.4847], ["N", 0.1667, 0.1667, 0.4847], ["N", 0.3333, 0.5, 0.4847], ["N", 0.5, 0.8333, 0.4847], ["N", 0.5, 0.3333, 0.4847], ["N", 0.6667, 0.6667, 0.4847], ["N", 0.8333, 1.0, 0.4847], ["N", 0.6667, 0.1667, 0.4847], ["N", 0.8333, 0.5, 0.4847], ["N", 0.0, 0.8333, 0.4847], ["N", 1.0, 0.3333, 0.4847], ["Ga", 0.1667, 0.6667, 0.442], ["Ga", 0.3333, 1.0, 0.442], ["Ga", 0.1667, 0.1667, 0.442], ["Ga", 0.3333, 0.5, 0.442], ["Ga", 0.5, 0.8333, 0.442], ["Ga", 0.5, 0.3333, 0.442], ["Ga", 0.6667, 0.6667, 0.442], ["Ga", 0.8333, 1.0, 0.442], ["Ga", 0.6667, 0.1667, 0.442], ["Ga", 0.8333, 0.5, 0.442], ["Ga", 0.0, 0.8333, 0.442], ["Ga", 1.0, 0.3333, 0.442], ["N", 0.0, 0.5, 0.4281], ["N", 0.1667, 0.8333, 0.4281], ["N", 0.0, 0.0, 0.4281], ["N", 0.1667, 0.3333, 0.4281], ["N", 0.3333, 0.6667, 0.4281], ["N", 0.3333, 0.1667, 0.4281], ["N", 0.5, 0.5, 0.4281], ["N", 0.6667, 0.8333, 0.4281], ["N", 0.5, 0.0, 0.4281], ["N", 0.6667, 0.3333, 0.4281], ["N", 0.8333, 0.6667, 0.4281], ["N", 0.8333, 0.1667, 0.4281], ["Ga", 0.0, 0.5, 0.3854], ["Ga", 0.1667, 0.8333, 0.3854], ["Ga", 0.0, 0.0, 0.3854], ["Ga", 0.1667, 0.3333, 0.3854], ["Ga", 0.3333, 0.6667, 0.3854], ["Ga", 0.3333, 0.1667, 0.3854], ["Ga", 0.5, 0.5, 0.3854], ["Ga", 0.6667, 0.8333, 0.3854], ["Ga", 0.5, 0.0, 0.3854], ["Ga", 0.6667, 0.3333, 0.3854], ["Ga", 0.8333, 0.6667, 0.3854], ["Ga", 0.8333, 0.1667, 0.3854], ["N", 0.1667, 0.6667, 0.3714], ["N", 0.3333, 1.0, 0.3714], ["N", 0.1667, 0.1667, 0.3714], ["N", 0.3333, 0.5, 0.3714], ["N", 0.5, 0.8333, 0.3714], ["N", 0.5, 0.3333, 0.3714], ["N", 0.6667, 0.6667, 0.3714], ["N", 0.8333, 1.0, 0.3714], ["N", 0.6667, 0.1667, 0.3714], ["N", 0.8333, 0.5, 0.3714], ["N", 0.0, 0.8333, 0.3714], ["N", 1.0, 0.3333, 0.3714], ["H", 0.3333, 1.0, 0.3492], ["H", 0.1667, 0.1667, 0.3492], ["H", 0.3333, 0.5, 0.3492], ["H", 0.5, 0.8333, 0.3492], ["H", 0.6667, 0.6667, 0.3492], ["H", 0.6667, 0.1667, 0.3492], ["H", 0.8333, 0.5, 0.3492], ["H", 0.0, 0.8333, 0.3492], ["H", 1.0, 0.3333, 0.3492], ["Ga", 0.0052, 0.5002, 0.9991], ["Ga", 0.1642, 0.8362, 0.0023], ["Ga", 0.001, 0.0008, 0.9976], ["Ga", 0.165, 0.3242, 0.0016], ["Ga", 0.3332, 0.6606, 0.9996], ["Ga", 0.3354, 0.1683, 0.0013], ["Ga", 0.4991, 0.4966, 0.0098], ["Ga", 0.6652, 0.8339, 0.998], ["Ga", 0.5008, 0.0038, 0.999], ["Ga", 0.6728, 0.3378, 0.9984], ["Ga", 0.8386, 0.6663, 0.0019], ["Ga", 0.8321, 0.1686, 0.9994], ["N", 0.1691, 0.6672, 0.0134], ["N", 0.3349, 0.0016, 0.0144], ["N", 0.1666, 0.1612, 0.015], ["N", 0.3308, 0.4952, 0.0152], ["N", 0.4979, 0.8326, 0.0124], ["N", 0.5049, 0.3327, 0.0152], ["N", 0.6671, 0.6667, 0.0137], ["N", 0.8325, 0.0, 0.0124], ["N", 0.6662, 0.1683, 0.0139], ["N", 0.8392, 0.5001, 0.0141], ["N", 0.9975, 0.836, 0.0153], ["N", 0.0017, 0.3325, 0.0139], ["Ga", 0.1665, 0.6663, 0.0564], ["Ga", 0.3341, 0.0001, 0.0569], ["Ga", 0.166, 0.165, 0.057], ["Ga", 0.3308, 0.4996, 0.0582], ["Ga", 0.5, 0.8339, 0.0558], ["Ga", 0.5009, 0.3307, 0.0581], ["Ga", 0.6692, 0.6696, 0.0576], ["Ga", 0.834, 0.0005, 0.0556], ["Ga", 0.6667, 0.1666, 0.0563], ["Ga", 0.8342, 0.4994, 0.0566], ["Ga", 0.0001, 0.8349, 0.0572], ["Ga", 0.9994, 0.333, 0.0566], ["N", 0.0, 0.5, 0.0706], ["N", 0.1667, 0.8333, 0.0706], ["N", 0.0, 0.0, 0.0706], ["N", 0.1667, 0.3333, 0.0706], ["N", 0.3333, 0.6667, 0.0706], ["N", 0.3333, 0.1667, 0.0706], ["N", 0.5, 0.5, 0.0706], ["N", 0.6667, 0.8333, 0.0706], ["N", 0.5, 0.0, 0.0706], ["N", 0.6667, 0.3333, 0.0706], ["N", 0.8333, 0.6667, 0.0706], ["N", 0.8333, 0.1667, 0.0706], ["Ga", 0.0, 0.5, 0.1133], ["Ga", 0.1667, 0.8333, 0.1133], ["Ga", 0.0, 0.0, 0.1133], ["Ga", 0.1667, 0.3333, 0.1133], ["Ga", 0.3333, 0.6667, 0.1133], ["Ga", 0.3333, 0.1667, 0.1133], ["Ga", 0.5, 0.5, 0.1133], ["Ga", 0.6667, 0.8333, 0.1133], ["Ga", 0.5, 0.0, 0.1133], ["Ga", 0.6667, 0.3333, 0.1133], ["Ga", 0.8333, 0.6667, 0.1133], ["Ga", 0.8333, 0.1667, 0.1133], ["N", 0.1667, 0.6667, 0.1273], ["N", 0.3333, 1.0, 0.1273], ["N", 0.1667, 0.1667, 0.1273], ["N", 0.3333, 0.5, 0.1273], ["N", 0.5, 0.8333, 0.1273], ["N", 0.5, 0.3333, 0.1273], ["N", 0.6667, 0.6667, 0.1273], ["N", 0.8333, 1.0, 0.1273], ["N", 0.6667, 0.1667, 0.1273], ["N", 0.8333, 0.5, 0.1273], ["N", 0.0, 0.8333, 0.1273], ["N", 1.0, 0.3333, 0.1273], ["Ga", 0.1667, 0.6667, 0.1699], ["Ga", 0.3333, 1.0, 0.1699], ["Ga", 0.1667, 0.1667, 0.1699], ["Ga", 0.3333, 0.5, 0.1699], ["Ga", 0.5, 0.8333, 0.1699], ["Ga", 0.5, 0.3333, 0.1699], ["Ga", 0.6667, 0.6667, 0.1699], ["Ga", 0.8333, 1.0, 0.1699], ["Ga", 0.6667, 0.1667, 0.1699], ["Ga", 0.8333, 0.5, 0.1699], ["Ga", 0.0, 0.8333, 0.1699], ["Ga", 1.0, 0.3333, 0.1699], ["N", 0.0, 0.5, 0.1839], ["N", 0.1667, 0.8333, 0.1839], ["N", 0.0, 0.0, 0.1839], ["N", 0.1667, 0.3333, 0.1839], ["N", 0.3333, 0.6667, 0.1839], ["N", 0.3333, 0.1667, 0.1839], ["N", 0.5, 0.5, 0.1839], ["N", 0.6667, 0.8333, 0.1839], ["N", 0.5, 0.0, 0.1839], ["N", 0.6667, 0.3333, 0.1839], ["N", 0.8333, 0.6667, 0.1839], ["N", 0.8333, 0.1667, 0.1839], ["Ga", 0.0, 0.5, 0.2266], ["Ga", 0.1667, 0.8333, 0.2266], ["Ga", 0.0, 0.0, 0.2266], ["Ga", 0.1667, 0.3333, 0.2266], ["Ga", 0.3333, 0.6667, 0.2266], ["Ga", 0.3333, 0.1667, 0.2266], ["Ga", 0.5, 0.5, 0.2266], ["Ga", 0.6667, 0.8333, 0.2266], ["Ga", 0.5, 0.0, 0.2266], ["Ga", 0.6667, 0.3333, 0.2266], ["Ga", 0.8333, 0.6667, 0.2266], ["Ga", 0.8333, 0.1667, 0.2266], ["N", 0.1667, 0.6667, 0.2406], ["N", 0.3333, 1.0, 0.2406], ["N", 0.1667, 0.1667, 0.2406], ["N", 0.3333, 0.5, 0.2406], ["N", 0.5, 0.8333, 0.2406], ["N", 0.5, 0.3333, 0.2406], ["N", 0.6667, 0.6667, 0.2406], ["N", 0.8333, 1.0, 0.2406], ["N", 0.6667, 0.1667, 0.2406], ["N", 0.8333, 0.5, 0.2406], ["N", 0.0, 0.8333, 0.2406], ["N", 1.0, 0.3333, 0.2406], ["H", 0.3333, 1.0, 0.2628], ["H", 0.1667, 0.1667, 0.2628], ["H", 0.3333, 0.5, 0.2628], ["H", 0.5, 0.8333, 0.2628], ["H", 0.6667, 0.6667, 0.2628], ["H", 0.6667, 0.1667, 0.2628], ["H", 0.8333, 0.5, 0.2628], ["H", 0.0, 0.8333, 0.2628], ["H", 1.0, 0.3333, 0.2628], ["N", 0.0142, 0.6987, 0.7893], ["O", 0.3953, 0.892, 0.8905], ["Hf", 0.8604, 0.0342, 0.6758], ["O", 0.0664, 0.0384, 0.8989], ["O", 0.5541, 0.1857, 0.7141], ["Hf", 0.4398, 0.2286, 0.8218], ["O", 0.6722, 0.197, 0.9082], ["Hf", 0.0617, 0.0997, 0.7325], ["O", 0.2859, 0.834, 0.7753], ["N", 0.6906, 0.0415, 0.811], ["O", 0.7144, 0.0729, 0.7044], ["O", 0.4306, 0.3769, 0.7953], ["O", 0.8919, 0.9969, 0.7629], ["O", 0.902, 0.926, 0.7069], ["Hf", 0.6605, 0.1833, 0.6757], ["O", 0.1741, 0.3045, 0.9617], ["O", 0.1063, 0.5007, 0.7297], ["O", 0.0674, 0.7763, 0.7071], ["N", 0.9807, 0.9838, 0.6527], ["O", 0.5052, 0.6482, 0.769], ["Hf", 0.7789, 0.2652, 0.8047], ["O", 0.5698, 0.4045, 0.847], ["Hf", 0.841, 0.3458, 0.934], ["O", 0.8143, 0.242, 0.8588], ["N", 0.8492, 0.3093, 0.7611], ["O", 0.1557, 0.2691, 0.7569], ["Hf", 0.9793, 0.8236, 0.9366], ["N", 0.2252, 0.5446, 0.7894], ["Hf", 0.4773, 0.9801, 0.7965], ["Hf", 0.89, 0.0516, 0.8059], ["N", 0.0129, 0.0091, 0.956], ["Pr", 0.3942, 0.6974, 0.87], ["O", 0.3655, 0.8411, 0.7043], ["O", 0.6323, 0.8842, 0.8839], ["O", 0.6577, 0.3308, 0.6488], ["Hf", 0.0646, 0.3718, 0.7691], ["O", 0.2631, 0.3428, 0.9091], ["Pr", 0.2891, 0.9853, 0.6915], ["O", 0.6564, 0.815, 0.9581], ["O", 0.5413, 0.5944, 0.8887], ["O", 0.8578, 0.4783, 0.8941], ["Hf", 0.0407, 0.9726, 0.8563], ["Hf", 0.9998, 0.6641, 0.8725], ["O", 0.104, 0.5893, 0.8484], ["O", 0.8241, 0.1821, 0.9591], ["Pr", 0.6291, 0.6017, 0.9363], ["Hf", 0.6673, 0.1422, 0.743], ["O", 0.8293, 0.6482, 0.6487], ["Hf", 0.1931, 0.1574, 0.9333], ["Hf", 0.68, 0.0436, 0.8555], ["O", 0.1375, 0.8418, 0.6527], ["N", 0.9757, 0.2605, 0.8085], ["Hf", 0.4878, 0.8224, 0.6747], ["Pr", 0.9225, 0.5787, 0.7369], ["Hf", 0.7223, 0.7655, 0.8693], ["Pr", 0.4865, 0.331, 0.7481], ["O", 0.9907, 0.3117, 0.9117], ["Pr", 0.8064, 0.0016, 0.9276], ["Pr", 0.7058, 0.7612, 0.7391], ["Hf", 0.683, 0.3294, 0.8711], ["Hf", 0.3416, 0.3266, 0.6738], ["Hf", 0.341, 0.0219, 0.8727], ["O", 0.5999, 0.6761, 0.8294], ["Hf", 0.9571, 0.807, 0.6765], ["N", 0.5764, 0.1981, 0.7823], ["O", 0.8398, 0.1963, 0.653], ["O", 0.5366, 0.7352, 0.7081], ["O", 0.3594, 0.2033, 0.9613], ["O", 0.7999, 0.4268, 0.8296], ["O", 0.3194, 0.0331, 0.8054], ["N", 0.5352, 0.13, 0.8484], ["O", 0.049, 0.9963, 0.8109], ["O", 0.5526, 0.9486, 0.7582], ["Hf", 0.5156, 0.1928, 0.9361], ["N", 0.8878, 0.7444, 0.8533], ["O", 0.1453, 0.8393, 0.9629], ["O", 0.081, 0.7615, 0.909], ["O", 0.1569, 0.994, 0.7461], ["O", 0.1939, 0.3567, 0.6538], ["O", 0.4864, 0.0181, 0.9586], ["O", 0.3852, 0.8069, 0.825], ["O", 0.6795, 0.8768, 0.6536], ["O", 0.2549, 0.1941, 0.7075], ["O", 0.7081, 0.5408, 0.7592], ["O", 0.3163, 0.6197, 0.9599], ["Pr", 0.7648, 0.5967, 0.81], ["O", 0.0026, 0.2022, 0.7017], ["Hf", 0.1383, 0.9126, 0.7844], ["Hf", 0.1822, 0.6809, 0.8086], ["N", 0.8048, 0.7832, 0.9111], ["O", 0.5143, 0.4212, 0.7023], ["O", 0.8398, 0.6704, 0.9617], ["O", 0.0193, 0.4828, 0.9578], ["O", 0.5174, 0.4859, 0.6506], ["Hf", 0.685, 0.4935, 0.6759], ["Hf", 0.168, 0.448, 0.935], ["Hf", 0.4006, 0.3822, 0.8746], ["O", 0.818, 0.4136, 0.6935], ["O", 0.3381, 0.6698, 0.6524], ["O", 0.5397, 0.3379, 0.9019], ["O", 0.1624, 0.8715, 0.8552], ["N", 0.5057, 0.0126, 0.6559], ["N", 0.8597, 0.9923, 0.851], ["Hf", 0.4132, 0.5436, 0.807], ["O", 0.7905, 0.6539, 0.7035], ["N", 0.2929, 0.176, 0.8544], ["Pr", 0.3533, 0.7024, 0.7429], ["O", 0.2222, 0.5882, 0.9034], ["Pr", 0.0659, 0.3552, 0.8602], ["Pr", 0.2977, 0.8072, 0.9353], ["Pr", 0.0384, 0.4062, 0.6842], ["N", 0.3135, 0.4667, 0.8473], ["N", 0.6812, 0.3527, 0.9576], ["O", 0.3406, 0.1771, 0.6518], ["O", 0.3174, 0.073, 0.9139]]}, "structure_after_r2scan": {"lattice_angstrom": [[9.567, 5.524, 0.0], [-9.567, 5.524, 0.0], [0.0, 0.0, 45.848]], "sites_fractional": [["Ga", 0.0001, 0.5039, 0.6034], ["Ga", 0.163, 0.8377, 0.6139], ["Ga", 0.0007, 0.0001, 0.6136], ["Ga", 0.1731, 0.3365, 0.6135], ["Ga", 0.336, 0.6678, 0.613], ["Ga", 0.3342, 0.1667, 0.6116], ["Ga", 0.5032, 0.5021, 0.6115], ["Ga", 0.6699, 0.8414, 0.6133], ["Ga", 0.497, 0.0008, 0.6152], ["Ga", 0.6612, 0.3305, 0.6092], ["Ga", 0.8336, 0.6699, 0.6093], ["Ga", 0.8319, 0.1696, 0.612], ["N", 0.1688, 0.6713, 0.5987], ["N", 0.332, 0.9993, 0.5985], ["N", 0.167, 0.1689, 0.5985], ["N", 0.3353, 0.5021, 0.5981], ["N", 0.5005, 0.8363, 0.5987], ["N", 0.4981, 0.3339, 0.5964], ["N", 0.6669, 0.6726, 0.5982], ["N", 0.8353, 0.0059, 0.598], ["N", 0.6654, 0.1655, 0.5977], ["N", 0.8308, 0.4992, 0.5965], ["N", 0.9995, 0.8344, 0.5968], ["N", 0.0037, 0.3362, 0.599], ["Ga", 0.1701, 0.6706, 0.5551], ["Ga", 0.3339, 0.0001, 0.5561], ["Ga", 0.1665, 0.1664, 0.556], ["Ga", 0.3337, 0.5003, 0.5558], ["Ga", 0.5009, 0.8347, 0.5563], ["Ga", 0.4986, 0.333, 0.5547], ["Ga", 0.6659, 0.6681, 0.5555], ["Ga", 0.8336, 0.9999, 0.5559], ["Ga", 0.6656, 0.1649, 0.5555], ["Ga", 0.8311, 0.4999, 0.5538], ["Ga", 0.0009, 0.8346, 0.5552], ["Ga", 0.0007, 0.3311, 0.5549], ["N", 0.0, 0.5, 0.5414], ["N", 0.1667, 0.8333, 0.5414], ["N", 0.0, 0.0, 0.5414], ["N", 0.1667, 0.3333, 0.5414], ["N", 0.3333, 0.6667, 0.5414], ["N", 0.3333, 0.1667, 0.5414], ["N", 0.5, 0.5, 0.5414], ["N", 0.6667, 0.8333, 0.5414], ["N", 0.5, 0.0, 0.5414], ["N", 0.6667, 0.3333, 0.5414], ["N", 0.8333, 0.6667, 0.5414], ["N", 0.8333, 0.1667, 0.5414], ["Ga", 0.0, 0.5, 0.4987], ["Ga", 0.1667, 0.8333, 0.4987], ["Ga", 0.0, 0.0, 0.4987], ["Ga", 0.1667, 0.3333, 0.4987], ["Ga", 0.3333, 0.6667, 0.4987], ["Ga", 0.3333, 0.1667, 0.4987], ["Ga", 0.5, 0.5, 0.4987], ["Ga", 0.6667, 0.8333, 0.4987], ["Ga", 0.5, 0.0, 0.4987], ["Ga", 0.6667, 0.3333, 0.4987], ["Ga", 0.8333, 0.6667, 0.4987], ["Ga", 0.8333, 0.1667, 0.4987], ["N", 0.1667, 0.6667, 0.4847], ["N", 0.3333, 1.0, 0.4847], ["N", 0.1667, 0.1667, 0.4847], ["N", 0.3333, 0.5, 0.4847], ["N", 0.5, 0.8333, 0.4847], ["N", 0.5, 0.3333, 0.4847], ["N", 0.6667, 0.6667, 0.4847], ["N", 0.8333, 1.0, 0.4847], ["N", 0.6667, 0.1667, 0.4847], ["N", 0.8333, 0.5, 0.4847], ["N", 0.0, 0.8333, 0.4847], ["N", 1.0, 0.3333, 0.4847], ["Ga", 0.1667, 0.6667, 0.442], ["Ga", 0.3333, 1.0, 0.442], ["Ga", 0.1667, 0.1667, 0.442], ["Ga", 0.3333, 0.5, 0.442], ["Ga", 0.5, 0.8333, 0.442], ["Ga", 0.5, 0.3333, 0.442], ["Ga", 0.6667, 0.6667, 0.442], ["Ga", 0.8333, 1.0, 0.442], ["Ga", 0.6667, 0.1667, 0.442], ["Ga", 0.8333, 0.5, 0.442], ["Ga", 0.0, 0.8333, 0.442], ["Ga", 1.0, 0.3333, 0.442], ["N", 0.0, 0.5, 0.4281], ["N", 0.1667, 0.8333, 0.4281], ["N", 0.0, 0.0, 0.4281], ["N", 0.1667, 0.3333, 0.4281], ["N", 0.3333, 0.6667, 0.4281], ["N", 0.3333, 0.1667, 0.4281], ["N", 0.5, 0.5, 0.4281], ["N", 0.6667, 0.8333, 0.4281], ["N", 0.5, 0.0, 0.4281], ["N", 0.6667, 0.3333, 0.4281], ["N", 0.8333, 0.6667, 0.4281], ["N", 0.8333, 0.1667, 0.4281], ["Ga", 0.0, 0.5, 0.3854], ["Ga", 0.1667, 0.8333, 0.3854], ["Ga", 0.0, 0.0, 0.3854], ["Ga", 0.1667, 0.3333, 0.3854], ["Ga", 0.3333, 0.6667, 0.3854], ["Ga", 0.3333, 0.1667, 0.3854], ["Ga", 0.5, 0.5, 0.3854], ["Ga", 0.6667, 0.8333, 0.3854], ["Ga", 0.5, 0.0, 0.3854], ["Ga", 0.6667, 0.3333, 0.3854], ["Ga", 0.8333, 0.6667, 0.3854], ["Ga", 0.8333, 0.1667, 0.3854], ["N", 0.1667, 0.6667, 0.3714], ["N", 0.3333, 1.0, 0.3714], ["N", 0.1667, 0.1667, 0.3714], ["N", 0.3333, 0.5, 0.3714], ["N", 0.5, 0.8333, 0.3714], ["N", 0.5, 0.3333, 0.3714], ["N", 0.6667, 0.6667, 0.3714], ["N", 0.8333, 1.0, 0.3714], ["N", 0.6667, 0.1667, 0.3714], ["N", 0.8333, 0.5, 0.3714], ["N", 0.0, 0.8333, 0.3714], ["N", 1.0, 0.3333, 0.3714], ["H", 0.3333, 1.0, 0.3492], ["H", 0.1667, 0.1667, 0.3492], ["H", 0.3333, 0.5, 0.3492], ["H", 0.5, 0.8333, 0.3492], ["H", 0.6667, 0.6667, 0.3492], ["H", 0.6667, 0.1667, 0.3492], ["H", 0.8333, 0.5, 0.3492], ["H", 0.0, 0.8333, 0.3492], ["H", 1.0, 0.3333, 0.3492], ["Ga", 0.0041, 0.4983, 0.9987], ["Ga", 0.1638, 0.8357, 0.0016], ["Ga", 0.9997, 0.9995, 0.9971], ["Ga", 0.1653, 0.3235, 0.0011], ["Ga", 0.3314, 0.6601, 0.9995], ["Ga", 0.3343, 0.1667, 0.001], ["Ga", 0.4986, 0.4961, 0.0093], ["Ga", 0.6635, 0.8302, 0.9979], ["Ga", 0.4997, 0.0017, 0.9988], ["Ga", 0.6723, 0.3362, 0.9979], ["Ga", 0.8395, 0.666, 0.0013], ["Ga", 0.8309, 0.1663, 0.9989], ["N", 0.1673, 0.6662, 0.0135], ["N", 0.3345, 0.0008, 0.0145], ["N", 0.1661, 0.1606, 0.0149], ["N", 0.3307, 0.4951, 0.0151], ["N", 0.4974, 0.831, 0.0126], ["N", 0.5039, 0.3319, 0.015], ["N", 0.6676, 0.665, 0.0139], ["N", 0.8309, 0.998, 0.0125], ["N", 0.6656, 0.1667, 0.0138], ["N", 0.839, 0.499, 0.014], ["N", 0.9978, 0.8355, 0.0152], ["N", 0.0013, 0.3308, 0.0137], ["Ga", 0.166, 0.6663, 0.0561], ["Ga", 0.3339, 0.9999, 0.0566], ["Ga", 0.1658, 0.1648, 0.0567], ["Ga", 0.3307, 0.4996, 0.0578], ["Ga", 0.4999, 0.8338, 0.0556], ["Ga", 0.5009, 0.3306, 0.0576], ["Ga", 0.6693, 0.6694, 0.0573], ["Ga", 0.8338, 0.0003, 0.0553], ["Ga", 0.6666, 0.1664, 0.0559], ["Ga", 0.8343, 0.4993, 0.0562], ["Ga", 0.0001, 0.8349, 0.0568], ["Ga", 0.9992, 0.3328, 0.0561], ["N", 0.0, 0.5, 0.0706], ["N", 0.1667, 0.8333, 0.0706], ["N", 0.0, 0.0, 0.0706], ["N", 0.1667, 0.3333, 0.0706], ["N", 0.3333, 0.6667, 0.0706], ["N", 0.3333, 0.1667, 0.0706], ["N", 0.5, 0.5, 0.0706], ["N", 0.6667, 0.8333, 0.0706], ["N", 0.5, 0.0, 0.0706], ["N", 0.6667, 0.3333, 0.0706], ["N", 0.8333, 0.6667, 0.0706], ["N", 0.8333, 0.1667, 0.0706], ["Ga", 0.0, 0.5, 0.1133], ["Ga", 0.1667, 0.8333, 0.1133], ["Ga", 0.0, 0.0, 0.1133], ["Ga", 0.1667, 0.3333, 0.1133], ["Ga", 0.3333, 0.6667, 0.1133], ["Ga", 0.3333, 0.1667, 0.1133], ["Ga", 0.5, 0.5, 0.1133], ["Ga", 0.6667, 0.8333, 0.1133], ["Ga", 0.5, 0.0, 0.1133], ["Ga", 0.6667, 0.3333, 0.1133], ["Ga", 0.8333, 0.6667, 0.1133], ["Ga", 0.8333, 0.1667, 0.1133], ["N", 0.1667, 0.6667, 0.1273], ["N", 0.3333, 1.0, 0.1273], ["N", 0.1667, 0.1667, 0.1273], ["N", 0.3333, 0.5, 0.1273], ["N", 0.5, 0.8333, 0.1273], ["N", 0.5, 0.3333, 0.1273], ["N", 0.6667, 0.6667, 0.1273], ["N", 0.8333, 1.0, 0.1273], ["N", 0.6667, 0.1667, 0.1273], ["N", 0.8333, 0.5, 0.1273], ["N", 0.0, 0.8333, 0.1273], ["N", 1.0, 0.3333, 0.1273], ["Ga", 0.1667, 0.6667, 0.1699], ["Ga", 0.3333, 1.0, 0.1699], ["Ga", 0.1667, 0.1667, 0.1699], ["Ga", 0.3333, 0.5, 0.1699], ["Ga", 0.5, 0.8333, 0.1699], ["Ga", 0.5, 0.3333, 0.1699], ["Ga", 0.6667, 0.6667, 0.1699], ["Ga", 0.8333, 1.0, 0.1699], ["Ga", 0.6667, 0.1667, 0.1699], ["Ga", 0.8333, 0.5, 0.1699], ["Ga", 0.0, 0.8333, 0.1699], ["Ga", 1.0, 0.3333, 0.1699], ["N", 0.0, 0.5, 0.1839], ["N", 0.1667, 0.8333, 0.1839], ["N", 0.0, 0.0, 0.1839], ["N", 0.1667, 0.3333, 0.1839], ["N", 0.3333, 0.6667, 0.1839], ["N", 0.3333, 0.1667, 0.1839], ["N", 0.5, 0.5, 0.1839], ["N", 0.6667, 0.8333, 0.1839], ["N", 0.5, 0.0, 0.1839], ["N", 0.6667, 0.3333, 0.1839], ["N", 0.8333, 0.6667, 0.1839], ["N", 0.8333, 0.1667, 0.1839], ["Ga", 0.0, 0.5, 0.2266], ["Ga", 0.1667, 0.8333, 0.2266], ["Ga", 0.0, 0.0, 0.2266], ["Ga", 0.1667, 0.3333, 0.2266], ["Ga", 0.3333, 0.6667, 0.2266], ["Ga", 0.3333, 0.1667, 0.2266], ["Ga", 0.5, 0.5, 0.2266], ["Ga", 0.6667, 0.8333, 0.2266], ["Ga", 0.5, 0.0, 0.2266], ["Ga", 0.6667, 0.3333, 0.2266], ["Ga", 0.8333, 0.6667, 0.2266], ["Ga", 0.8333, 0.1667, 0.2266], ["N", 0.1667, 0.6667, 0.2406], ["N", 0.3333, 1.0, 0.2406], ["N", 0.1667, 0.1667, 0.2406], ["N", 0.3333, 0.5, 0.2406], ["N", 0.5, 0.8333, 0.2406], ["N", 0.5, 0.3333, 0.2406], ["N", 0.6667, 0.6667, 0.2406], ["N", 0.8333, 1.0, 0.2406], ["N", 0.6667, 0.1667, 0.2406], ["N", 0.8333, 0.5, 0.2406], ["N", 0.0, 0.8333, 0.2406], ["N", 1.0, 0.3333, 0.2406], ["H", 0.3333, 1.0, 0.2628], ["H", 0.1667, 0.1667, 0.2628], ["H", 0.3333, 0.5, 0.2628], ["H", 0.5, 0.8333, 0.2628], ["H", 0.6667, 0.6667, 0.2628], ["H", 0.6667, 0.1667, 0.2628], ["H", 0.8333, 0.5, 0.2628], ["H", 0.0, 0.8333, 0.2628], ["H", 1.0, 0.3333, 0.2628], ["N", 0.0111, 0.687, 0.7886], ["O", 0.4012, 0.8891, 0.8903], ["Hf", 0.8567, 0.0296, 0.6765], ["O", 0.0645, 0.0128, 0.9003], ["O", 0.5524, 0.1796, 0.7145], ["Hf", 0.4345, 0.2183, 0.8219], ["O", 0.668, 0.1885, 0.9086], ["Hf", 0.0569, 0.0885, 0.7329], ["O", 0.2842, 0.8249, 0.7759], ["N", 0.6898, 0.0346, 0.8116], ["O", 0.7049, 0.0591, 0.7037], ["O", 0.4257, 0.3658, 0.7953], ["O", 0.8842, 0.9795, 0.7633], ["O", 0.8959, 0.9185, 0.7069], ["Hf", 0.6577, 0.1784, 0.6762], ["O", 0.1823, 0.307, 0.9617], ["O", 0.1088, 0.5004, 0.73], ["O", 0.0676, 0.7787, 0.7076], ["N", 0.9793, 0.9798, 0.6533], ["O", 0.5026, 0.6341, 0.7685], ["Hf", 0.7773, 0.2574, 0.8048], ["O", 0.5645, 0.3947, 0.8472], ["Hf", 0.8378, 0.3387, 0.9333], ["O", 0.8098, 0.2335, 0.8592], ["N", 0.8471, 0.3005, 0.7608], ["O", 0.1478, 0.2568, 0.7574], ["Hf", 0.9835, 0.8248, 0.9349], ["N", 0.2247, 0.5375, 0.7892], ["Hf", 0.4756, 0.9703, 0.797], ["Hf", 0.8877, 0.0444, 0.8063], ["N", 0.0089, 0.0079, 0.9558], ["Pr", 0.397, 0.6897, 0.87], ["O", 0.3646, 0.8383, 0.7054], ["O", 0.6338, 0.8758, 0.8844], ["O", 0.6558, 0.3258, 0.649], ["Hf", 0.0623, 0.3643, 0.7691], ["O", 0.2518, 0.3299, 0.9079], ["Pr", 0.2869, 0.9816, 0.6916], ["O", 0.6508, 0.8027, 0.9584], ["O", 0.5365, 0.5866, 0.8889], ["O", 0.8527, 0.4698, 0.8946], ["Hf", 0.0378, 0.9617, 0.8558], ["Hf", 0.997, 0.6542, 0.8725], ["O", 0.0983, 0.577, 0.8484], ["O", 0.819, 0.173, 0.959], ["Pr", 0.6357, 0.588, 0.9355], ["Hf", 0.6631, 0.1319, 0.7435], ["O", 0.8263, 0.6432, 0.6489], ["Hf", 0.1922, 0.1513, 0.9328], ["Hf", 0.6747, 0.0361, 0.8561], ["O", 0.1348, 0.8353, 0.6529], ["N", 0.9731, 0.2542, 0.8088], ["Hf", 0.4863, 0.8199, 0.6762], ["Pr", 0.9242, 0.575, 0.7373], ["Hf", 0.7197, 0.7562, 0.869], ["Pr", 0.4959, 0.3288, 0.7491], ["O", 0.9884, 0.307, 0.9118], ["Pr", 0.7959, 0.9866, 0.928], ["Pr", 0.703, 0.7509, 0.7394], ["Hf", 0.679, 0.3214, 0.8709], ["Hf", 0.338, 0.3197, 0.6745], ["Hf", 0.3369, 0.0112, 0.8727], ["O", 0.5975, 0.6667, 0.8294], ["Hf", 0.9543, 0.8017, 0.6771], ["N", 0.5729, 0.1873, 0.7818], ["O", 0.8386, 0.1926, 0.6532], ["O", 0.5326, 0.7268, 0.7084], ["O", 0.357, 0.1974, 0.9613], ["O", 0.7938, 0.4164, 0.8298], ["O", 0.3163, 0.021, 0.8067], ["N", 0.5319, 0.1218, 0.8485], ["O", 0.0459, 0.9848, 0.8107], ["O", 0.5514, 0.938, 0.7589], ["Hf", 0.5124, 0.1846, 0.9359], ["N", 0.8855, 0.7349, 0.853], ["O", 0.1471, 0.8415, 0.9625], ["O", 0.0798, 0.7482, 0.9092], ["O", 0.1603, 0.9923, 0.747], ["O", 0.1917, 0.3534, 0.6542], ["O", 0.4831, 0.0095, 0.9587], ["O", 0.3835, 0.7954, 0.8256], ["O", 0.6763, 0.874, 0.6535], ["O", 0.2458, 0.1829, 0.7068], ["O", 0.7085, 0.536, 0.7592], ["O", 0.3073, 0.6185, 0.9603], ["Pr", 0.7629, 0.5881, 0.8102], ["O", 0.9958, 0.1943, 0.7028], ["Hf", 0.1383, 0.9035, 0.7845], ["Hf", 0.1808, 0.6713, 0.8089], ["N", 0.804, 0.7709, 0.9104], ["O", 0.5111, 0.4107, 0.7021], ["O", 0.8464, 0.673, 0.9616], ["O", 0.0134, 0.474, 0.958], ["O", 0.5147, 0.4813, 0.6508], ["Hf", 0.6827, 0.4883, 0.6763], ["Hf", 0.1647, 0.4429, 0.9347], ["Hf", 0.3966, 0.3748, 0.8745], ["O", 0.8194, 0.4094, 0.6933], ["O", 0.3397, 0.6699, 0.6526], ["O", 0.5367, 0.3322, 0.9025], ["O", 0.1592, 0.8579, 0.8555], ["N", 0.5017, 0.0099, 0.6563], ["N", 0.8617, 0.9873, 0.8516], ["Hf", 0.4099, 0.5337, 0.8066], ["O", 0.7897, 0.6468, 0.7041], ["N", 0.289, 0.1661, 0.8549], ["Pr", 0.353, 0.6969, 0.7439], ["O", 0.2254, 0.5847, 0.9037], ["Pr", 0.064, 0.3503, 0.8603], ["Pr", 0.2944, 0.8016, 0.9342], ["Pr", 0.0355, 0.4001, 0.6852], ["N", 0.311, 0.4592, 0.8471], ["N", 0.6776, 0.3499, 0.9572], ["O", 0.3386, 0.1729, 0.6518], ["O", 0.3163, 0.063, 0.9144]]}, "definitions": "The barrier for holes is the channel's valence edge less the insulator's, and that for electrons is the insulator's conduction edge less the channel's. By our own rule, the glass's valence edge passes over one filled level for every 20 anions, which in oxides usually puts it 0.2 to 0.7 eV under the highest, and with nitrogen can put it further. Its conduction edge passes over up to as many empty levels that are spread over fewer than ten atoms.", "run_times": ["r²SCAN and HSE06 on the channel's crystal in our DFT code (4 atoms): 11 s on 16 vCPUs (Intel Xeon).", "melt, quench and vibrations of the glass with PET-MAD, 6 runs (99 atoms): 1,140 to 2,094 s each on 4 vCPUs (AMD EPYC).", "r²SCAN relaxation of the glass in our DFT code, 6 runs (99 atoms): 372 to 2,783 s each on 16 vCPUs (Intel Xeon).", "levels of the glass in our DFT code, once with HSE06 and twice with dielectric-dependent PBE0, 6 runs (99 atoms): 590 to 919 s each on 16 vCPUs (Intel Xeon).", "melt and quench of the insulator on the channel with PET-MAD, 10 runs (283 atoms): 913 to 1,667 s each on 16 vCPUs (AMD EPYC, Intel Xeon).", "r²SCAN relaxation of the stack in our DFT code, 10 runs (373 atoms): 559 to 2,962 s each on 16 vCPUs (Intel Xeon)."]}